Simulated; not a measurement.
{"series": "Loss of Me from InMe2Z as a radical, in the gas", "what_changes": "the ligand Z, which stays", "about": "These values are gathered from the members' own records, and the series may have further members that aren't given here. A pair of members is compared in the methods that have both. The methods disagree on it if two put it in opposite orders, each by more than any stated margin, and it's otherwise too close to tell if one is within that margin. Signs are counted likewise. A percentage is null where the mean size is within the margin. Agreement between methods doesn't show that they're right.", "quantities": [{"quantity": "the reaction's enthalpy at 298 K, in kJ/mol", "methods_and_checks": ["Single points, in Gaussian bases, on PBE0-D3(BJ) structures, with shared vibrational and spin–orbit terms. CCSD(T) is in a triple-zeta basis, with MP2's correction to quadruple zeta. A member may never have been made. The check that follows covers only the members that are marked as within it. On 36 measured main-group bond enthalpies (nearly all to H, halogens or alkyls, and none of them to Ga or In), ωB97M-V is off by a mean of 10 kJ/mol (3.1%), and passes the marks that were set beforehand."], "members": [{"member": "InCpMe2 (Z = Cp)", "ωB97M-V": 253.5, "PBE0-D3(BJ)": 242.1, "r²SCAN-D4": 221.5, "ωB97M(2)": 253.0, "CCSD(T)": 245.0}, {"member": "InHMe2 (Z = H)", "ωB97M-V": 271.1, "PBE0-D3(BJ)": 258.8, "r²SCAN-D4": 241.5, "ωB97M(2)": 272.0, "CCSD(T)": 267.1}, {"member": "InMe3 (Z = Me)", "ωB97M-V": 269.9, "PBE0-D3(BJ)": 256.8, "r²SCAN-D4": 239.1, "ωB97M(2)": 270.3, "CCSD(T)": 265.6}, {"member": "InMe2Et (Z = Et)", "ωB97M-V": 268.3, "PBE0-D3(BJ)": 254.5, "r²SCAN-D4": 236.4, "ωB97M(2)": 268.7, "CCSD(T)": 263.6}, {"member": "InMe2(CF3) (Z = CF3, trifluoromethyl)", "ωB97M-V": 272.0, "PBE0-D3(BJ)": 258.1, "r²SCAN-D4": 239.4, "ωB97M(2)": 273.0, "CCSD(T)": 267.6}, {"member": "InMe2(SiH3) (Z = SiH3, silyl)", "ωB97M-V": 265.5, "PBE0-D3(BJ)": 252.4, "r²SCAN-D4": 235.6, "ωB97M(2)": 266.6, "CCSD(T)": 260.7}, {"member": "InMe2F (Z = F)", "ωB97M-V": 265.6, "PBE0-D3(BJ)": 252.1, "r²SCAN-D4": 234.0, "ωB97M(2)": 265.5, "CCSD(T)": 260.6}, {"member": "InMe2Cl (Z = Cl)", "ωB97M-V": 266.0, "PBE0-D3(BJ)": 252.3, "r²SCAN-D4": 234.4, "ωB97M(2)": 266.8, "CCSD(T)": 260.7}, {"member": "InMe2Br (Z = Br)", "ωB97M-V": 264.0, "PBE0-D3(BJ)": 250.1, "r²SCAN-D4": 232.2, "ωB97M(2)": 265.1, "CCSD(T)": 259.0}, {"member": "InMe2I (Z = I)", "ωB97M-V": 261.6, "PBE0-D3(BJ)": 247.4, "r²SCAN-D4": 229.4, "ωB97M(2)": 262.9, "CCSD(T)": 256.3}, {"member": "InMe2(NH2) (Z = NH2, amido)", "ωB97M-V": 272.8, "PBE0-D3(BJ)": 259.0, "r²SCAN-D4": 240.3, "ωB97M(2)": 272.6, "CCSD(T)": 267.9}, {"member": "InMe2(NMe2) (Z = NMe2, dimethylamido)", "ωB97M-V": 273.9, "PBE0-D3(BJ)": 259.6, "r²SCAN-D4": 240.7, "ωB97M(2)": 272.8, "CCSD(T)": 268.3}, {"member": "InMe2(NEtMe) (Z = NEtMe, ethylmethylamido)", "ωB97M-V": 270.6, "PBE0-D3(BJ)": 256.5, "r²SCAN-D4": 236.6, "ωB97M(2)": 270.3, "CCSD(T)": 266.0}, {"member": "InMe2(NEt2) (Z = NEt2, diethylamido)", "ωB97M-V": 270.9, "PBE0-D3(BJ)": 256.6, "r²SCAN-D4": 236.6, "ωB97M(2)": 270.5, "CCSD(T)": 266.0}, {"member": "InMe2(OH) (Z = OH, hydroxo)", "ωB97M-V": 262.4, "PBE0-D3(BJ)": 248.8, "r²SCAN-D4": 230.1, "ωB97M(2)": 262.7, "CCSD(T)": 258.4}, {"member": "InMe2(OMe) (Z = OMe, methoxo)", "ωB97M-V": 265.0, "PBE0-D3(BJ)": 250.3, "r²SCAN-D4": 231.2, "ωB97M(2)": 264.4, "CCSD(T)": 260.1}, {"member": "InMe2(OiPr) (Z = OiPr, isopropoxo)", "ωB97M-V": 263.9, "PBE0-D3(BJ)": 248.6, "r²SCAN-D4": 229.4, "ωB97M(2)": 264.1, "CCSD(T)": 259.7}, {"member": "InMe2(OtBu) (Z = OtBu, tert-butoxo)", "ωB97M-V": 263.6, "PBE0-D3(BJ)": 248.0, "r²SCAN-D4": 228.3, "ωB97M(2)": 262.7, "CCSD(T)": 258.3}, {"member": "InMe2(OSiH3) (Z = OSiH3, siloxo)", "ωB97M-V": 265.9, "PBE0-D3(BJ)": 252.2, "r²SCAN-D4": 233.7, "ωB97M(2)": 265.4, "CCSD(T)": 260.6}, {"member": "InMe2(acac) (Z = acac, acetylacetonato)", "ωB97M-V": 280.5, "PBE0-D3(BJ)": 267.4, "r²SCAN-D4": 248.6, "ωB97M(2)": 280.3, "CCSD(T)": 276.5}, {"member": "InMe2(Me-amd) (Z = Me-amd, N,N'-dimethylacetamidinato)", "ωB97M-V": 277.5, "PBE0-D3(BJ)": 264.5, "r²SCAN-D4": 245.3, "ωB97M(2)": 277.0, "CCSD(T)": 273.1}, {"member": "InMe2(dmp) (Z = dmp, 3-dimethylaminopropyl)", "ωB97M-V": 280.5, "PBE0-D3(BJ)": 266.3, "r²SCAN-D4": 247.5, "ωB97M(2)": 279.9, "CCSD(T)": 276.0}], "agreement": {"margin": 4.0, "all methods": {"on_each_member's_sign": {"agree": 22, "disagree": 0}, "on_each_pair's_order": {"agree": 134, "disagree": 0, "too_close_to_tell": 97}}, "PBE0-D3(BJ) against ωB97M-V": {"on_each_member's_sign": {"agree": 22, "disagree": 0}, "on_each_pair's_order": {"agree": 151, "disagree": 0, "too_close_to_tell": 80}, "mean_difference": -13.8, "mean_absolute_difference_as_percent_of_the_mean_size": 5.1, "mean_absolute_difference_in_changes_between_members_as_percent_of_their_mean_size": 13.8}, "r²SCAN-D4 against ωB97M-V": {"on_each_member's_sign": {"agree": 22, "disagree": 0}, "on_each_pair's_order": {"agree": 139, "disagree": 0, "too_close_to_tell": 92}, "mean_difference": -32.4, "mean_absolute_difference_as_percent_of_the_mean_size": 12.1, "mean_absolute_difference_in_changes_between_members_as_percent_of_their_mean_size": 21.8}, "ωB97M(2) against ωB97M-V": {"on_each_member's_sign": {"agree": 22, "disagree": 0}, "on_each_pair's_order": {"agree": 141, "disagree": 0, "too_close_to_tell": 90}, "mean_difference": 0.0727, "mean_absolute_difference_as_percent_of_the_mean_size": 0.2, "mean_absolute_difference_in_changes_between_members_as_percent_of_their_mean_size": 11.5}, "CCSD(T) against ωB97M-V": {"on_each_member's_sign": {"agree": 22, "disagree": 0}, "on_each_pair's_order": {"agree": 150, "disagree": 0, "too_close_to_tell": 81}, "mean_difference": -4.9, "mean_absolute_difference_as_percent_of_the_mean_size": 1.8, "mean_absolute_difference_in_changes_between_members_as_percent_of_their_mean_size": 11.8}}}, {"quantity": "the length of the bond that breaks, in Å", "methods_and_checks": ["Relaxed in PBE0-D3(BJ), in the DFT code. On 33 measured gas-phase bond lengths, PBE0-D3(BJ) is off by a mean of 0.009 Å (0.5%), and passes the marks that were set beforehand."], "members": [{"member": "InCpMe2 (Z = Cp)", "PBE0-D3(BJ)": 2.157}, {"member": "InHMe2 (Z = H)", "PBE0-D3(BJ)": 2.159}, {"member": "InMe3 (Z = Me)", "PBE0-D3(BJ)": 2.166}, {"member": "InMe2Et (Z = Et)", "PBE0-D3(BJ)": 2.167}, {"member": "InMe2(CF3) (Z = CF3, trifluoromethyl)", "PBE0-D3(BJ)": 2.145}, {"member": "InMe2(SiH3) (Z = SiH3, silyl)", "PBE0-D3(BJ)": 2.164}, {"member": "InMe2F (Z = F)", "PBE0-D3(BJ)": 2.132}, {"member": "InMe2Cl (Z = Cl)", "PBE0-D3(BJ)": 2.135}, {"member": "InMe2Br (Z = Br)", "PBE0-D3(BJ)": 2.137}, {"member": "InMe2I (Z = I)", "PBE0-D3(BJ)": 2.14}, {"member": "InMe2(NH2) (Z = NH2, amido)", "PBE0-D3(BJ)": 2.149}, {"member": "InMe2(NMe2) (Z = NMe2, dimethylamido)", "PBE0-D3(BJ)": 2.149}, {"member": "InMe2(NEtMe) (Z = NEtMe, ethylmethylamido)", "PBE0-D3(BJ)": 2.149}, {"member": "InMe2(NEt2) (Z = NEt2, diethylamido)", "PBE0-D3(BJ)": 2.15}, {"member": "InMe2(OH) (Z = OH, hydroxo)", "PBE0-D3(BJ)": 2.148}, {"member": "InMe2(OMe) (Z = OMe, methoxo)", "PBE0-D3(BJ)": 2.144}, {"member": "InMe2(OiPr) (Z = OiPr, isopropoxo)", "PBE0-D3(BJ)": 2.145}, {"member": "InMe2(OtBu) (Z = OtBu, tert-butoxo)", "PBE0-D3(BJ)": 2.148}, {"member": "InMe2(OSiH3) (Z = OSiH3, siloxo)", "PBE0-D3(BJ)": 2.136}, {"member": "InMe2(acac) (Z = acac, acetylacetonato)", "PBE0-D3(BJ)": 2.14}, {"member": "InMe2(Me-amd) (Z = Me-amd, N,N'-dimethylacetamidinato)", "PBE0-D3(BJ)": 2.154}, {"member": "InMe2(dmp) (Z = dmp, 3-dimethylaminopropyl)", "PBE0-D3(BJ)": 2.178}]}]}